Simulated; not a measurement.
{"formula": "CdS", "space_group": "P6_3mc", "property": "an insulator's gap by self-consistent GW, the same whatever the starting functional", "method": {"name": "QSGW, starting from the crystal as relaxed in r²SCAN+rVV10", "program": "VASP 6.6.1; our DFT code", "as_run": ["QSGW, by VASP on top of our DFT code's G₀W₀, on the structure that r²SCAN+rVV10 relaxed in our DFT code, without spin–orbit coupling or phonons. Starting from HSE06, the levels and orbitals are iterated in both G and the screening."], "by_quantity": ["band gap, least direct gap: QSGW"], "in_general": "Quasiparticle self-consistent GW iterates the levels and orbitals until they reproduce themselves, so it doesn't depend on the starting functional. Its screening lacks the attraction between electrons and holes and is too weak, so its gaps were 0.55 eV wider than measured ones on average over 154 crystals (Großmann and colleagues, 2025). Spin–orbit coupling and phonons, which both narrow gaps, are left out. Our DFT code calculates the first step and VASP the further cycles. Our own scripts extrapolate the first step in plane waves and k-points, add the cycles' change, corrected for their coarse mesh, and interpolate onto denser bands."}, "notes": ["QSGW, by VASP on top of our DFT code's G₀W₀, on the structure that r²SCAN+rVV10 relaxed in our DFT code, without spin–orbit coupling or phonons. Starting from HSE06, the levels and orbitals are iterated in both G and the screening."], "values": {"band_gap_by_QSGW_in_eV": 3.07, "least_direct_gap_by_QSGW_in_eV": 3.07}, "structure": {"cell": {"a": 4.146, "c": 6.731}, "sites": [["Cd", "2b", "1/3", "2/3", 0], ["S", "2b", "1/3", "2/3", 0.3773]], "relaxed_in": "r²SCAN+rVV10", "starting_structure": "a measured one from the Crystallography Open Database"}, "notes_on_the_results": {"notes": ["Band gap by QSGW: 3.07 eV, direct, at Γ.", "Between the two edge states HSE06 gives a gap of 2.23 eV, one step of GW from it gives 2.75 and QSGW gives 3.07."], "on_the_method": {"caveats": ["The numerical error is about ±0.08 eV, its largest part from the first step's extrapolations."], "uncertainty_of_the_calculation": {"band gap": "0.08 eV"}}}, "run_times": {"this_calculation": ["Our DFT code, G₀W₀@HSE06 quasiparticle energies with their ground state, 2 runs (4 atoms, 253 bands, 100 eV screening cutoff): 2.0 min (4×4×4 k-mesh) and 6.2 min (108 k-points) on 4 vCPUs (Intel Xeon).", "Our DFT code, G₀W₀@r²SCAN quasiparticle energies with their ground state, 4 runs (4 atoms, 2×2×2 k-mesh): from 7 s (253 bands, 100 eV screening cutoff) to 10 min (1,846 bands, 400 eV screening cutoff) on 4 vCPUs (Intel Xeon), summing to 12 min.", "Our DFT code, r²SCAN+rVV10 single point with band energies (4 atoms, 144 k-points, bands at 23 k-points): 5 s on 4 vCPUs (Intel Xeon)."]}}